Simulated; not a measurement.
{"formula": "K2Ca2US6", "space_group": "C2/m", "property": "band gap", "method": {"name": "HSE06, without phonons or spin–orbit coupling, but for the values that name the coupling", "program": "dft", "known_error": "In our three tests on gaps that end in an empty f level, HSE06 without spin–orbit coupling lay 0 to 1.1 eV above the measured optical gap."}, "notes": ["The change that spin–orbit coupling makes to the gap is from HSE06 made self-consistent with it.", "Coordinates of k are in the reciprocal axes of the conventional cell."], "structure": {"cell": {"a": 6.985, "b": 11.907, "c": 7.704, "beta": 108.27}, "sites": [["K", "4g", 0, 0.1748, 0], ["Ca", "4h", 0, 0.3346, 0.5], ["U", "2c", 0, 0, 0.5], ["S", "4i", 0.2331, 0, 0.3012], ["S", "8j", 0.2213, 0.1533, 0.6995]], "relaxed_in": "r²SCAN+rVV10", "starting_structure": "a calculated one from the Alexandria database"}, "values": {"band_gap_eV": 2.48, "gap_type": "indirect, but nearly direct", "valence_top_at": "zone-boundary point k = (0, 1, 0)", "conduction_bottom_at": "zone-boundary point k = (0.5, 0.5, −0.5)", "least_direct_gap_eV": 2.49, "least_direct_gap_at": "zone-boundary point k = (0, 1, 0)", "band_gap_with_spin_orbit_eV": 2.29, "least_direct_gap_with_spin_orbit_eV": 2.3}, "ground_state": {"method": "r²SCAN+rVV10", "program": "dft", "energy_above_hull_meV_per_atom": 53, "band_gap_eV": 1.29, "band_gap_with_spin_orbit_eV": 1.14, "magnetic_order": "none"}, "run_times": {"this_property": ["HSE06 single point with band energies, 2 runs (11 atoms): 70 s (18 k-points, bands at 2 k-points) and 2.7 min (63 k-points, bands at 5 k-points) on 16 vCPUs.", "HSE06+SOC single point with band energies (11 atoms, 18 k-points, bands at 2 k-points): 9.7 min on 16 vCPUs (Intel Xeon).", "Together these used 3.6 vCPU-hours."]}}